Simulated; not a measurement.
{"formula": "Hf3ZrZn8", "space_group": "P3m1", "property": "magnetic ground state among collinear orders", "method": {"name": "r²SCAN", "program": "dft", "known_error": "On metals with no moment on V to Ni or in an f shell in our tests, it told rightly whether a magnet has a net moment or is an antiferromagnet in 4 of 7, gave moments to 7 of 18 that have no magnetic order, and made weak magnets' moments several times too large. Its competing phases and elements may have used any of our builds. Put on one zero, their energies agreed within 0.13 meV per atom in nine of ten, but about one magnetic run in fifty ended in another state."}, "notes": ["The moments are spins alone, and a site's is that within a sphere whose radius is about 0.4 of its atom's shortest bond.", "A label such as Hf1 counts that element's sites, in the structure's order.", "The values with spin–orbit coupling rest on a further run, with no atom moved and the spins started along c. All the others leave it out.", "r²SCAN can give a metal moments that are too large, or that the real one lacks, and can choose the wrong order."], "caution": "Some of these results are doubtful; see the notes after them.", "structure": {"cell": {"a": 5.192, "c": 8.344}, "sites": [["Hf", "1a", 0, 0, 0], ["Hf", "1a", 0, 0, 0.3679], ["Hf", "1b", "1/3", "2/3", 0.4997], ["Zr", "1b", "1/3", "2/3", 0.8689], ["Zn", "1c", "2/3", "1/3", 0.4337], ["Zn", "1c", "2/3", "1/3", 0.9341], ["Zn", "3d", 0.4954, 0.5046, 0.1851], ["Zn", "3d", 0.8382, 0.1618, 0.6829]], "relaxed_in": "r²SCAN", "starting_structure": "a calculated one from the Alexandria database"}, "values": {"magnetic_order": "ferromagnetic", "kind_of_order_is_decided_in_this_method": true, "net_moment_μB_per_formula_unit": 4.17, "magnetisation_T": 0.25, "site_moments_μB": {"Hf1": 0.61, "Hf2": 0.59, "Hf3": 0.58, "Zr": 0.73}, "spin_polarisation_at_fermi_level_percent": -26, "with_spin_orbit": {"sizes_of_spin_moments_μB": {"Hf": 0.62, "Zr": 0.76}, "net_spin_moment_μB_per_formula_unit": 4.45}, "without_it_on_the_same_k_points": {"sizes_of_spin_moments_μB": {"Hf": 0.63, "Zr": 0.76}, "net_spin_moment_μB_per_formula_unit": 4.49}, "list_of_orders": [{"order": "parallel spins", "energy_meV_per_magnetic_atom": 0}, {"order": "spins opposed in none of the Hf1–Hf2 pairs at 3.07 Å, all of the Hf3–Zr pairs at 3.08 Å, none of the Hf1–Zr pairs at 3.19 Å and half of the Hf2–Zr pairs at 5.14 Å (0.2 to 0.6 μB on Hf)", "energy_meV_per_magnetic_atom": 10.6}, {"order": "spins opposed in all of the Hf1–Hf2 pairs at 3.07 Å, none of the Hf3–Zr pairs at 3.08 Å, none of the Hf1–Zr pairs at 3.19 Å and half of the Hf2–Zr pairs at 5.14 Å (0.2 to 0.6 μB on Hf)", "energy_meV_per_magnetic_atom": 14.4}]}, "ground_state": {"method": "r²SCAN", "program": "dft", "energy_above_hull_meV_per_atom": 7}, "notes_on_the_results": {"notes": ["By their coarse meshes of k-points, the list's energies can be several meV off.", "The polarisation is averaged over about 0.1 eV, and is negative since it favours the minority spin.", "This is the lowest state found from 34 collinear starts. The list's distances and energies, per Hf or Zr atom, are from rougher runs with fewer k-points, on the structure relaxed from parallel spins. With the two compared states relaxed and with the full k-points, the best other state lies 9.8 meV per Hf or Zr atom higher. The list leaves out further states, from +17.5 up."]}}